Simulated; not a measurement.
{"formula": "Y2C", "space_group": "R-3m", "property": "magnetic ground state among collinear orders", "method": {"name": "r²SCAN+rVV10", "program": "dft", "known_error": "On metals with no moment on V to Ni or in an f shell in our tests, it told rightly whether a magnet has a net moment or is an antiferromagnet in 4 of 7, gave moments to 7 of 18 that have no magnetic order, and made weak magnets' moments several times too large."}, "caution": "Some of these results are doubtful; see the notes after them.", "structure": {"cell": {"a": 3.609, "c": 18.311}, "sites": [["Y", "6c", 0, 0, 0.2601], ["C", "3a", 0, 0, 0]], "relaxed_in": "r²SCAN+rVV10", "starting_structure": "a measured one from the Crystallography Open Database"}, "values": {"magnetic_order": "ferromagnetic", "kind_of_order_is_decided_in_this_method": true, "net_moment_μB_per_formula_unit": 0.29, "magnetisation_T": 0.049, "spin_polarisation_at_fermi_level_percent": -6, "list_of_orders": [{"order": "parallel spins", "energy_meV_per_magnetic_atom": 0}, {"order": "no moments", "energy_meV_per_magnetic_atom": 17.6}]}, "measured": ["Measurements find no magnetic order, down to 0.024 K, by muon spin rotation, on a polycrystal and a single crystal (Hiraishi et al., arXiv:1806.11260, 2018)."], "ground_state": {"method": "r²SCAN+rVV10", "program": "dft", "energy_above_hull_meV_per_atom": 0}, "notes_on_the_results": {"notes": ["By their coarse meshes of k-points, the list's energies can be several meV off.", "The polarisation is averaged over about 0.1 eV, and is negative since it favours the minority spin.", "Learned potentials relaxed some other structures of this formula and put them higher, and DFT didn't calculate them, so one may still be lower.", "The moment lies between the atoms. DFT often gives a metal weak moments that the real one lacks, so this one's may not be real.", "This is the lowest state found from seven collinear starts. The list's distances and energies, per Y, are from rougher runs with fewer k-points, on the structure relaxed from parallel spins. With the two compared states relaxed and with the full k-points, the best other state lies 16.4 meV per Y higher. Most of the moment lies outside the spheres of the atoms that count as magnetic, so these energies aren't couplings between those atoms' spins."]}}